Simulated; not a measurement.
{"formula": "Ag2CdSiTe2Se2", "space_group": "C2", "property": "Raman spectrum", "method": {"name": "harmonic modes at Γ, from force constants by displacements in r²SCAN+rVV10, and Born charges and Raman tensors by perturbation theory in r²SCAN, with Placzek's formula for a powder's areas at 532 nm and 300 K, off resonance", "program": "The DFT code, with our own scripts for the modes, their symmetries and their areas", "known_error": "In our tests on 40 insulators, half of 110 measured Raman lines were met within 1.4%, and nine in ten within 7%; the line of largest area was the one that is measured strongest in 8 of 10 crystals (whose spectra we took from memory), and no efficiency was set against a measured one."}, "notes": ["Strongest means of largest area. Widths aren't calculated, and a narrow line may stand taller.", "Only a few kinds of bond are examined in naming a mode's motion, so it may also stretch others.", "Stability away from Γ wasn't calculated.", "The values leave out spin–orbit coupling.", "The remaining notes are on the crystal's structure and ground state.", "r²SCAN+rVV10 puts Cu's and Ag's filled d levels too high, so such a compound's gap is typically 0.6 to 1.1 eV too narrow, and can close.", "With spin–orbit coupling a gap in r²SCAN+rVV10 is usually too narrow, so it needn't be nearer the real one than the gap without."], "caution": "Some of these results are doubtful; see the notes after them.", "values": {"lines_allowed_by_symmetry": 21, "strongest_line_cm-1": 186, "strongest_line_percent_of_area": 49, "strongest_line_efficiency_1e-9_per_cm_per_sr": 6400, "total_efficiency_1e-9_per_cm_per_sr": 13000, "lines": [{"frequency_cm-1": 26, "symmetry": "B", "area_percent_of_strongest": null, "kinetic_energy_and_motion": "Ag 33%, Cd 30%, Te 25%"}, {"frequency_cm-1": 28, "symmetry": "A", "area_percent_of_strongest": null, "kinetic_energy_and_motion": "Ag 37%, Cd 27%, Te 26%"}, {"frequency_cm-1": 37, "symmetry": "A", "area_percent_of_strongest": null, "kinetic_energy_and_motion": "Ag 69%, Se 20%"}, {"frequency_cm-1": 58, "symmetry": "B", "area_percent_of_strongest": "<1", "kinetic_energy_and_motion": "Ag 67%, Te 17%"}, {"frequency_cm-1": 59, "symmetry": "A", "area_percent_of_strongest": 3, "kinetic_energy_and_motion": "Ag 71%, Te 17%"}, {"frequency_cm-1": 64, "symmetry": "B", "area_percent_of_strongest": 11, "kinetic_energy_and_motion": "Cd 55%, Se 17%"}, {"frequency_cm-1": 111, "symmetry": "B", "area_percent_of_strongest": 5, "kinetic_energy_and_motion": "Ag 57%, Te 37%"}, {"frequency_cm-1": 117, "symmetry": "A", "area_percent_of_strongest": 4, "kinetic_energy_and_motion": "Ag 33%, Te 32%, Cd 25%"}, {"frequency_cm-1": 122, "symmetry": "B", "area_percent_of_strongest": 6, "kinetic_energy_and_motion": "Ag 36%, Cd 24%, Se 22%"}, {"frequency_cm-1": 133, "symmetry": "B", "area_percent_of_strongest": 5, "kinetic_energy_and_motion": "Te 56%, Se 34%"}, {"frequency_cm-1": 133, "symmetry": "A", "area_percent_of_strongest": 12, "kinetic_energy_and_motion": "Te 77%"}, {"frequency_cm-1": 144, "symmetry": "A", "area_percent_of_strongest": 15, "kinetic_energy_and_motion": "Te 60%, Ag 23%"}, {"frequency_cm-1": 148, "symmetry": "B", "area_percent_of_strongest": 8, "kinetic_energy_and_motion": "Te 34%, Se 31%, Cd 27%"}, {"frequency_cm-1": 159, "symmetry": "B", "area_percent_of_strongest": 9, "kinetic_energy_and_motion": "Se 49%, Ag 23%, Te 18%"}, {"frequency_cm-1": 167, "symmetry": "A", "area_percent_of_strongest": 5, "kinetic_energy_and_motion": "Se 81%"}, {"frequency_cm-1": 172, "symmetry": "B", "area_percent_of_strongest": 8, "kinetic_energy_and_motion": "Se 68%, Cd 16%"}, {"frequency_cm-1": 177, "symmetry": "A", "area_percent_of_strongest": 8, "kinetic_energy_and_motion": "Se 60%, Ag 28%"}, {"frequency_cm-1": 186, "symmetry": "A", "area_percent_of_strongest": 100, "kinetic_energy_and_motion": "Se 69%, Te 26%"}, {"frequency_cm-1": 338, "symmetry": "B", "area_percent_of_strongest": 3, "kinetic_energy_and_motion": "Si 89%"}, {"frequency_cm-1": 355, "symmetry": "A", "area_percent_of_strongest": 2, "kinetic_energy_and_motion": "Si 84%; stretches Si–Se"}, {"frequency_cm-1": 401, "symmetry": "B", "area_percent_of_strongest": 1, "kinetic_energy_and_motion": "Si 84%, Se 15%; stretches Si–Se"}], "optical_modes_by_where_symmetry_allows_them": {"Raman and infrared": "10A + 11B"}, "mean_electronic_permittivity": 8.24}, "structure": {"cell": {"a": 13.541, "b": 6.044, "c": 6.004, "beta": 114.75}, "sites": [["Ag", "4c", 0.2487, 0, 0.2842], ["Cd", "2a", 0, 0.533, 0], ["Si", "2b", 0, 0.051, 0.5], ["Te", "4c", 0.1277, 0.8039, 0.8387], ["Se", "4c", 0.1102, 0.253, 0.3738]], "relaxed_in": "r²SCAN+rVV10", "starting_structure": "a calculated one from the Open Quantum Materials Database"}, "ground_state": {"method": "r²SCAN+rVV10", "program": "dft", "energy_above_hull_meV_per_atom": 60, "magnetic_order": "none"}, "notes_on_the_results": {"notes": ["Its lines under 50 cm⁻¹ aren't counted among the strongest, in the shares or in the efficiencies. They lie close to the laser's own line, and their areas go nearly as the inverse square of an unsure frequency. As calculated, and in percent of the strongest line above 50 cm⁻¹, those areas are 6 at 26, 6 at 28 and 11 at 37 cm⁻¹.", "In the vibration at 186 cm⁻¹, with the largest move of an atom taken as 0.1 Å, the first-order changes of length include +0.07 Å for Si–Se (2.29 Å long), +0.08 Å for Si–Te (2.53 Å long), −0.06 to −0.04 Å for Ag–Se (2.61 to 2.64 Å long, and changing most at 2.64), −0.02 Å for Cd–Se (2.71 Å long) and −0.03 to −0.01 Å for Ag–Te (2.75 to 2.78 Å long, and changing most at 2.78).", "With a least direct gap of only 0.83 eV in r²SCAN+rVV10, the Raman strengths are rough, and in our test a gap of 1.2 eV gave ZnO the wrong strongest line. They grow fast as a gap narrows, so any error in the gap shows in them, and a laser of 2.33 eV that is near the real gap, or above it, gives other strengths, by resonance.", "Polar modes are given at their transverse frequencies, with only the Raman area that is scattered within about 15 cm⁻¹ of those. Their longitudinal and oblique waves scatter at other frequencies, up to 413 cm⁻¹, and are left out of the lines, the total and the shares."]}, "run_times": {"this_property": ["r²SCAN+rVV10 finite-difference Γ-point phonons with their ground state (8 atoms, 96 k-points): 8.3 min on 4 vCPUs (Intel Xeon).", "r²SCAN DFPT permittivity and Born charges with their ground state (8 atoms, 96 k-points, 320-point k-mesh for the density and further k-points of its own for the field's response): 3.1 min on 4 vCPUs (AMD EPYC 9R05).", "r²SCAN DFPT Raman tensors and χ⁽²⁾ with their ground state (8 atoms, 4×4×4 k-mesh, 9×9×9 k-mesh for the density and further k-points of its own for the field's response): 24 min on 16 vCPUs (AMD EPYC).", "Together these used 7.1 vCPU-hours."]}}